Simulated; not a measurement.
{"formula": "Ni6Ge2B", "space_group": "P-62m", "property": "electric field gradients and quadrupole couplings", "method": {"name": "r²SCAN", "program": "our DFT code", "known_error": "In our tests on 74 crystals, 83 quadrupole couplings of various elements lay typically 10% from the measured ones, and within 25% four times in five, though small ones can be far off."}, "notes": ["The gradients are for atoms at rest. Vzz is the tensor's principal value of largest size. A coupling is the size of eQVzz/h, for the isotope's tabulated quadrupole moment Q (Stone, IAEA, INDC(NDS)-0833, 2021). A site's number counts its element's sites in the structure's order."], "caution": "Some of these results are doubtful; see the notes after them.", "structure": {"cell": {"a": 6.13, "c": 2.942}, "sites": [["Ni", "3f", 0.2374, 0, 0], ["Ni", "3g", 0.6188, 0, 0.5], ["Ge", "2c", "1/3", "2/3", 0], ["B", "1b", 0, 0, 0.5]], "relaxed_in": "r²SCAN", "starting_structure": "a calculated one from the Materials Project"}, "values": {"sites": {"Ni1": {"Vzz_1e21_V_per_m2": 2.44, "asymmetry": 0.36, "isotope": "61Ni", "quadrupole_coupling_size_MHz": 9.55, "highest_NQR_line_MHz": 4.88}, "Ni2": {"Vzz_1e21_V_per_m2": -2.88, "asymmetry": 0.61, "isotope": "61Ni", "quadrupole_coupling_size_MHz": 11.3, "highest_NQR_line_MHz": 5.97}, "Ge": {"Vzz_1e21_V_per_m2": 8.72, "asymmetry": 0.0, "isotope": "73Ge", "quadrupole_coupling_size_MHz": 41.3, "highest_NQR_line_MHz": 6.88}, "B": {"Vzz_1e21_V_per_m2": -0.29, "asymmetry": 0.0, "Vzz_axis": "along c", "isotope": "11B", "quadrupole_coupling_size_MHz": 0.282, "highest_NQR_line_MHz": 0.141}}}, "ground_state": {"method": "r²SCAN", "program": "our DFT code", "energy_above_hull_meV_per_atom": 0, "magnetic_order": "none"}, "notes_on_the_results": {"notes": ["By Löwdin's projections, B's p orbital along the axis of Vzz holds 0.93 electrons, and the two across it 0.97 each on average. These counts move charge from anions to cations, so they compare only between sites with like neighbours, and to about 0.03 electron. In our tests an imbalance of under 0.2 electron followed the gradient poorly.", "The gradient at Ni1 and Ni2 is less sure than the known error says. In our repeats of gradients over 0.3 × 10²¹ V/m² that passed our other checks, our DFT code's and VASP's sizes differed by over a quarter at 17 of 48 sites of Ni and 12 of 44 of Ir, against 4% of all others.", "At Ni1, Ni2 and Ge, a coarser mesh of k-points may change the gradient by up to a quarter, or by 0.04 × 10²¹ V/m² where it is small."]}, "run_times": {"this_property": ["Our DFT code, r²SCAN single point with electric field gradients (9 atoms, 5,488 k-points): 35 s on 16 vCPUs (AMD EPYC).", "Our DFT code, r²SCAN single point with electric field gradients (9 atoms, 2,662 k-points): 57 s on 4 vCPUs (AMD EPYC).", "Our DFT code, r²SCAN single point (9 atoms, 1,088 k-points): 42 s on 4 vCPUs (AMD EPYC).", "Together these used 16 vCPU-minutes."]}}